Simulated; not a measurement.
{"formula": "TaMnPd14", "space_group": "P4/mmm", "property": "orbital make-up of the electronic states", "method": {"name": "r²SCAN, with Löwdin's projections of the states", "program": "our DFT code", "known_error": "In our tests on 61 crystals, our DFT code and VASP agreed within 0.05 eV on a centre and 1 point on a share nine times in ten, but another choice of orbitals often changes a share by 10 to 60% of itself, and typically moves a centre by 0.1 eV, or by 0.3 for an early metal's d and 0.7 for a metal's p."}, "notes": ["Our DFT code projects the states on free atoms' orbitals, made orthogonal by Löwdin's method, and our own script averages over energy, so counts and shares are approximate.", "A shell's centre is the mean energy of the middle 80% of its filled states, over all its element's atoms, and its marks are the means around their 10% and 90% points. Its count includes its share of the bonds, so a formally empty shell has one too.", "Energies are from the Fermi level, and states are counted down to −12 eV, or −17 for Ta 5d. A shell may have gaps between its marks, so its centre is a mean and needn't be a level. Weight in a distant band can pull a mark far out, and the centre too.", "Densities of states are of both spins, and are converged to about 5%, except beside narrow peaks and in dips. Those at the Fermi level are averaged over about 0.1 eV, so beside a steep edge they take in its tail.", "The rest of the states lies in shells that aren't named, such as most elements' outer s, or in no orbital, as between the atoms. Most metals' empty p shells aren't projected on, so their neighbours' counts and shares take in part of that weight.", "These states are calculated without spin–orbit coupling, which would split Ta 5d.", "The remaining notes are on the crystal's structure and ground state.", "r²SCAN can give a metal moments that are too large, or that the real one lacks, and can choose the wrong order."], "caution": "The crystal's structure or ground state is in some doubt; see the notes after the results.", "values": {"filled_shells": {"Ta 5d": {"electrons_per_atom": 3.5, "centre_eV": -3.53, "lower_mark_eV": -5.3, "upper_mark_eV": -1.1}, "Mn 3d": {"electrons_per_atom": 5.4, "centre_eV": -2.98, "lower_mark_eV": -4.8, "upper_mark_eV": -1.1}, "Pd 4d": {"electrons_per_atom": 9.3, "centre_eV": -2.71, "lower_mark_eV": -4.8, "upper_mark_eV": -0.7}}, "states_at_the_fermi_level_per_eV_per_atom": 0.78, "mean_states_per_eV_per_atom_in_ranges_from_the_fermi_level": {"−1.5 to 0 eV": 1.49, "−0.3 to 0 eV": 1.12, "0 to 0.3 eV": 0.64, "0 to 1.5 eV": 0.4}, "shares_at_the_fermi_level_percent": {"Pd 4d": 82, "Ta 5d": 3, "Mn 3d": 1, "the rest": 13}, "states_at_the_fermi_level_per_eV_per_atom_of_its_element": {"Ta 5d": 0.41, "Mn 3d": 0.16, "Pd 4d": 0.73}}, "structure": {"cell": {"a": 5.558, "c": 7.771}, "sites": [["Ta", "1a", 0, 0, 0], ["Mn", "1c", 0.5, 0.5, 0], ["Pd", "1b", 0, 0, 0.5], ["Pd", "1d", 0.5, 0.5, 0.5], ["Pd", "2e", 0, 0.5, 0.5], ["Pd", "2f", 0, 0.5, 0], ["Pd", "8r", 0.248, 0.248, 0.2438]], "relaxed_in": "r²SCAN", "starting_structure": "a calculated one from the Alexandria database"}, "ground_state": {"method": "r²SCAN", "program": "our DFT code", "energy_above_hull_meV_per_atom": 27, "magnetic_order": "ferromagnetic", "kind_of_order_is_decided_in_this_method": false}, "notes_on_the_results": {"notes": ["Within 1.5 eV of the Fermi level the density of states, per eV and atom and averaged over about 0.1 eV, is highest (1.86) at the lower end of that range. Within 1.5 eV of the Fermi level it is lowest (0.24) at +1.00 eV.", "The remaining notes are on the crystal's structure and ground state.", "The magnetic order is undecided, since the lowest states are too close to rank with confidence."]}, "run_times": {"this_property": ["Our DFT code, r²SCAN single point with density of states (16 atoms, 245 k-points, 1,296-point k-mesh for the density of states, spin-polarised): 1.8 min on 16 vCPUs (Intel Xeon)."]}}